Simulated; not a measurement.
{"formula": "CoNiPd2As2", "space_group": "Ibam", "property": "optical response and colour of a metal", "method": {"name": "r²SCAN", "program": "dft", "known_error": "In our tests on 21 metals, its reflectance near 633 nm missed the measured one by 4 percentage points in the median, but by 19 to 28 in copper, TiN and AuAl₂, and in an earlier test by 38 in VN."}, "notes": ["The spectrum is that of independent particles, without local fields or spin–orbit coupling. The free electrons' damping isn't calculated, but taken as 0.1 eV. The transitions between bands are smeared by 0.1 eV, and their lifetimes, which would smooth peaks and dips, are left out.", "A reflectance is a flat surface's at normal incidence, and the colour is that of its mirror reflection in daylight. They and ε are means over polarisations. The film is free-standing and has that mean ε, and the sunlight is AM1.5G. The sphere is far smaller than the wavelength, and a value for a range is a mean over photon energy.", "The lowest plasmon is taken as the first energy at which ε₁ rises through zero with an ε₂ under 2, or under 5 if that zero is sharp. The strongest peak of energy loss can lie far higher. Over 8 eV ε₁ often grazes zero, so the plasmon can be many eV wide, and another zero could have counted. Its energy hasn't been tested against measurement.", "The remaining notes are on the crystal's structure and ground state.", "r²SCAN puts the magnetic metals Cr, Fe and Co too low in energy beside many of their compounds, so one that has been made can seem unstable, most of all where that element is among its competing phases."], "values": {"unscreened_plasma_energy_of_free_electrons_eV": 3.78, "least_unscreened_plasma_energy_over_polarisations_eV": 2.4, "polarisation_of_plasmon_and_onset": "along a", "lowest_plasmon_eV": 17.35, "interband_onset_eV": null, "reflectance_percent": {"450 nm": 44, "550 nm": 46, "633 nm": 49, "650 nm": 49}, "permittivity_at_633_nm": {"ε1": 2.6, "ε2": 16}, "interband_ε2": {"0.5 eV": 52, "0.75 eV": 29, "1 eV": 24, "1.25 eV": 30, "1.5 eV": 21, "2 eV": 16, "3 eV": 15, "5 eV": 5.3}, "colour_CIELAB": {"L*": 74, "a*": 1, "b*": 2, "C*": 2}, "sunlight_absorbed_by_an_opaque_piece_percent": 46, "daylight_through_a_10_nm_film_percent": 29, "width_of_hyperbolic_range_eV": 0.0, "absorption_of_a_small_sphere_in_water_um2_per_um3": {"400 to 700 nm": 15, "700 to 1350 nm": 6.2}, "mean_interband_ε2_from_800_to_2500_nm": 29}, "structure": {"cell": {"a": 5.247, "b": 12.009, "c": 5.291}, "sites": [["Co", "4a", 0, 0, 0.25], ["Ni", "4b", 0.5, 0, 0.25], ["Pd", "8j", 0.245, 0.3209, 0], ["As", "8j", 0.2408, 0.1171, 0]], "relaxed_in": "r²SCAN", "starting_structure": "a calculated one from the Alexandria database"}, "ground_state": {"method": "r²SCAN", "program": "dft", "energy_above_hull_meV_per_atom": 20, "magnetic_order": "none"}, "notes_on_the_results": {"notes": ["The free electrons' plasma energy is 3.78 eV (4.3 along a, 2.4 along b and 4.3 along c). The plasmon is given for light polarised along a, where the crystal conducts best. That polarisation's ε₁ first rises through zero at 1.13 eV, but with an ε₂ of 18 that is too damped to count as a plasmon. The lowest zero that is sharp, or has little loss, is the plasmon at 17.35 eV.", "Up to 8 eV, the mean ε₂ of the transitions between bands has a local peak of 7.5 at 6.1 eV. For light polarised along a, the ε₂ of the transitions between bands is already over 1 at 0.3 eV, the lowest energy that is looked at, so no onset is given. A clear window, in which it stays under 1 just above the plasmon, is looked for only where the plasmon lies under 5 eV.", "At 633 nm, by axis, ε is 6.5 + 17i along a, −3.0 + 15i along b and 4.4 + 16i along c. Depending on the polarisation, it reflects 46% along a, 53% along b and 46% along c, a contrast of 7 points.", "Between 0.5 and 5 eV, a small sphere of it in water absorbs with its most prominent peak at 4.88 eV, where its cross-section for each volume is 73 μm² per μm³ and ε is −0.47 + 5.1i for the polarisation that absorbs most. The sphere's plasmon needs ε₁ near −3.5 and a small ε₂.", "From 0.71 eV to 2.38 eV, ε₁ is negative for one polarisation and positive for another, and that is the widest of several such stretches. But to count as hyperbolic it has to be larger in size than ε₂ in both, and no such range is 0.05 eV wide. Within that stretch it comes nearest at 0.95 eV, where ε is −9.3 + 19i along a, 16 + 33i along b and −8.2 + 25i along c."]}, "run_times": {"this_property": ["r²SCAN single point with independent-particle optics (12 atoms, 432 k-points, 195 bands, k·p interpolation between the k-points): 4.4 min on 4 vCPUs (Intel Xeon)."]}}